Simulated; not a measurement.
{"formula": "NiPdF6", "space_group": "R-3", "property": "lattice thermal conductivity", "of": {"temperature_K": 300}, "method": {"name": "the phonons' Boltzmann equation with three-phonon, four-phonon and isotope scattering but none by spins, and wave-like tunnelling between branches, on forces from r²SCAN+U", "program": "The DFT code, phono3py 4.13 and FourPhonon 1.3, with our own scripts for the force constants", "known_error": "In our test of r²SCAN near 300 K on 44 crystals that are bonded in three dimensions, it lay typically 13% above single crystals' measured values and 50% above polycrystals', and one in ten was off by a factor of 2. None of those was a metal or a magnet, or held hydrogen."}, "notes": ["Ni and Pd are ordered here on sites with like surroundings, over which a real sample may mix them at random. The conductivity is the ordered model's. Scattering by disorder is left out, so the disordered alloy's may be several times lower, above all where it mixes unlike masses.", "The conductivity is a mean over directions, for the perfect lattice as it is at 0 K, whether or not that survives to this temperature.", "The force constants were fitted to the forces in 170 randomly displaced supercells, with Born charges found by perturbation theory with PBEsol+U, on the crystal as relaxed in that, with a U of 6.2 eV on Ni.", "The forces are those of the ferromagnetic state that was calculated, at 0 K. Heat that the spins carry is left out, and so is their scattering of phonons. That scattering would lower the lattice's part, above all where the spins are disordered. In our test at 300 K, MnF₂, MnO and MnTe, and NiO and Fe₂O₃ with a U, came out at 0.7 to 1.4 times their measured conductivities, but Cr₂O₃ at 3.4 times.", "The strongest bonds set the cubic forces' share, which says little of a loosely held atom.", "The carriers' medians are weighted by the heat that each mode carries, and that of the free path needn't be the product of the other two. These medians follow whichever modes still carry the heat, so more scattering can raise them.", "Branches are counted from the lowest at each wavevector.", "The phonons' mesh has 1,089 wavevectors, and a listed mode's share of the heat is that of all its equivalent wavevectors together. The modes nearest Γ also stand for the longer waves that the mesh misses, so their shares, and those of the lowest frequencies, depend on the mesh.", "Tunnelling between branches is in the conductivity, and is left out of the shares of the heat and of the medians.", "The grains' walls are taken to scatter every phonon. The values by axis within one grain have the bulk crystal's tunnelling.", "The heat capacity and the diffusivity too are the vibrations' alone.", "Wavevectors q are in the reciprocal axes of the conventional cell.", "The remaining notes are on the crystal's structure and ground state.", "In our tests on five chlorides and bromides, the gap in r²SCAN with a U was up to 1.5 eV too narrow. We have tested no fluoride, whose gap may be several eV too narrow.", "r²SCAN+U can choose the wrong magnetic order, or give one to a crystal that really has none."], "structure": {"cell": {"a": 4.897, "c": 13.543}, "sites": [["Ni", "3a", 0, 0, 0], ["Pd", "3b", 0, 0, 0.5], ["F", "18f", -0.0077, 0.3449, 0.751]], "relaxed_in": "r²SCAN+U (U = 2.4 eV on Ni)", "starting_structure": "a calculated one from the Materials Cloud three-dimensional crystals database, as copied in the data set Massive Atomic Diversity"}, "values": {"conductivity_W_per_m_K": 13, "conductivity_by_axis_W_per_m_K": {"a": 11, "b": 11, "c": 16}, "isotopically_pure_conductivity_W_per_m_K": 13, "conductivity_in_100_nm_grains_W_per_m_K": 8.6, "conductivity_by_axis_within_one_100_nm_grain_W_per_m_K": {"a": 7.6, "b": 7.6, "c": 11}, "frequency_below_which_heat_is_carried_in_100_nm_grains_cm-1": {"50%": 83, "90%": 182}, "percent_of_heat_by_the_lowest_three_branches_in_100_nm_grains": 84, "lattice_thermal_diffusivity_mm2_per_s": 4.4, "isochoric_heat_capacity_MJ_per_m3_K": 2.86, "heat_carriers": {"median_free_path_nm": 37, "median_speed_km_per_s": 3.2, "median_lifetime_ps": 11, "percent_of_heat_capacity_that_carries_half_the_heat": 2.3}, "frequency_below_which_heat_is_carried_cm-1": {"50%": 71, "90%": 142}, "percent_of_heat_by_frequency_cm-1": {"0 to 25": 8, "25 to 50": 22, "50 to 75": 23, "75 to 100": 24, "100 to 125": 11, "125 to 150": 2, "150 to 175": 2, "175 to 200": 2, "200 to 225": 1, "over 225": 4}, "percent_of_heat_by_branch": {"1": 39, "2": 31, "3": 19, "4": 1, "5": 1, "6": 2, "7 to 24": 7}, "modes_that_carry_the_most_heat": [{"branch": 1, "at": "q = (1/11, 0, 0)", "equivalent_wavevectors": 6, "frequency_cm-1": 19, "speed_km_per_s": 3.6, "lifetime_ps": 84, "percent_of_heat": 3.6}, {"branch": 2, "at": "q = (1/11, 0, 0)", "equivalent_wavevectors": 6, "frequency_cm-1": 21, "speed_km_per_s": 4.3, "lifetime_ps": 51, "percent_of_heat": 3.1}, {"branch": 3, "at": "q = (1/11, 0, 0)", "equivalent_wavevectors": 6, "frequency_cm-1": 32, "speed_km_per_s": 5.2, "lifetime_ps": 29, "percent_of_heat": 2.5}, {"branch": 1, "at": "q = (0, 1/11, 1/3)", "equivalent_wavevectors": 6, "frequency_cm-1": 25, "speed_km_per_s": 3.0, "lifetime_ps": 68, "percent_of_heat": 1.9}, {"branch": 2, "at": "q = (0, 1/11, 1/3)", "equivalent_wavevectors": 6, "frequency_cm-1": 27, "speed_km_per_s": 3.4, "lifetime_ps": 45, "percent_of_heat": 1.7}, {"branch": 1, "at": "q = (1/11, 0, 1/3)", "equivalent_wavevectors": 6, "frequency_cm-1": 23, "speed_km_per_s": 2.2, "lifetime_ps": 83, "percent_of_heat": 1.3}, {"branch": 3, "at": "q = (0, 0, 1/3)", "equivalent_wavevectors": 2, "frequency_cm-1": 39, "speed_km_per_s": 4.8, "lifetime_ps": 39, "percent_of_heat": 1.3}, {"branch": 3, "at": "q = (1/11, 0, 1/3)", "equivalent_wavevectors": 6, "frequency_cm-1": 52, "speed_km_per_s": 4.8, "lifetime_ps": 16, "percent_of_heat": 1.2}], "heat_capacity_weighted_anharmonic_linewidth_percent_of_frequency": 1.9, "cubic_forces_at_classical_thermal_displacements_percent_of_harmonic": 17, "four_phonon_percent_of_heat_carrying_phonons_scattering": 7, "tunnelling_percent_of_conductivity": 2}, "ground_state": {"method": "r²SCAN+U", "program": "dft", "energy_above_hull_meV_per_atom": 0, "magnetic_order": "ferromagnetic"}, "notes_on_the_results": {"notes": ["The conductivity would be 8% higher without four-phonon scattering, and 1% lower in the relaxation-time approximation.", "Our own correction for the longest sound waves, which phono3py's mesh samples poorly, gives 8% of the conductivity.", "Tunnelling isn't calculated again for the mean values without four-phonon scattering, with one isotope of each element and in grains, but is held at 0.30 W/(m K).", "By the fitted force constants, the lowest optical mode at Γ is 159 cm⁻¹, with 100% of its kinetic energy on F; and the lowest mode of the waves that double the cell, at q = (0, 1/2, 1), is 85 cm⁻¹, with 43% of its kinetic energy on Pd, 34% on F and 24% on Ni.", "A separate calculation of its harmonic spectrum, by frozen waves, found no imaginary mode at its own wavevectors."]}, "run_times": {"this_property": ["Drawing of randomly displaced supercells: 2 s on 4 vCPUs (AMD EPYC).", "r²SCAN+U single point, 120 runs (spin-polarised): from 10 s (32 atoms, 12 k-points) to 40 s (40 atoms, 12 k-points) on 16 vCPUs (AMD EPYC), summing to 40 min.", "r²SCAN+U single point, 54 runs (spin-polarised): from 13 s (24 atoms, 9 k-points) to 55 s (40 atoms, 6 k-points) on 4 vCPUs (AMD EPYC), summing to 23 min.", "PBEsol+U single point, 2 runs (8 atoms, spin-polarised): 8 s (100 k-points) and 11 s (432 k-points) on 4 vCPUs (AMD EPYC).", "PBEsol+U relaxation (8 atoms, 100 k-points, spin-polarised, 6 steps): 10 s on 4 vCPUs (AMD EPYC).", "PBEsol+U single point with band energies, 3 runs (8 atoms, 432 k-points, spin-polarised): from 8 s (bands at 48 k-points) to 21 s (bands at 139 k-points) on 4 vCPUs (AMD EPYC), summing to 44 s.", "PBEsol+U DFPT permittivity and Born charges with their ground state (8 atoms, 196 k-points, 256-point k-mesh for the field's response in a reduced basis, 840-point k-mesh for the sum of the electric susceptibility, spin-polarised): 1.7 min on 16 vCPUs (AMD EPYC).", "phono3py and FourPhonon, phonon Boltzmann transport with three-phonon scattering and randomly sampled four-phonon processes, after a fit of force constants to given forces (8 atoms, 1,089 three-phonon q-points): 2.4 min on 16 vCPUs (AMD EPYC).", "Together these used 13 vCPU-hours."]}}